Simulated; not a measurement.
{"formula": "Sc5Mg4Ga", "space_group": "P4/mmm", "property": "plasma frequency and Fermi velocity", "method": {"name": "r²SCAN", "program": "The DFT code and BoltzTraP2 26.3.1", "known_error": "In our tests on 28 metals, its plasma frequencies missed the measured ones by 13% in the median and were mostly too high, most of all in the magnets Fe and FeSn, at 1.7 and 2.6 times the measured."}, "notes": ["BoltzTraP2 interpolated the bands from 3958 irreducible k-points. The sums over the Fermi surface are at 300 K, without spin–orbit coupling. The plasma frequency is Drude's, unscreened. All electrons are taken to have one mean free path λ, which isn't calculated. Correlations that make electrons heavier are left out.", "These are the figures of the magnetic order that is given, and can change much with that order."], "caution": "The crystal's structure or ground state is in some doubt; see the notes after the results.", "structure": {"cell": {"a": 3.515, "c": 17.989}, "sites": [["Sc", "1a", 0, 0, 0], ["Sc", "2g", 0, 0, 0.2073], ["Sc", "2g", 0, 0, 0.4126], ["Mg", "2h", 0.5, 0.5, 0.1037], ["Mg", "2h", 0.5, 0.5, 0.3086], ["Ga", "1d", 0.5, 0.5, 0.5]], "relaxed_in": "r²SCAN", "starting_structure": "a calculated one from the Alexandria database"}, "values": {"plasma_frequency_eV": 2.89, "rms_fermi_velocity_1e5_m_per_s": 3.01, "resistivity_times_mean_free_path_1e-16_ohm_m2": 19.9, "lowest_plasma_frequency_eV": 2.6, "highest_plasma_frequency_eV": 3.03, "resistivity_times_mean_free_path_along_best_axis_1e-16_ohm_m2": 17.9, "resistivity_times_mean_free_path_along_worst_axis_1e-16_ohm_m2": 25.6, "spin_polarisation_of_current_percent": 2}, "ground_state": {"method": "r²SCAN", "program": "dft", "energy_above_hull_meV_per_atom": 22, "magnetic_order": "ferrimagnetic", "kind_of_order_is_decided_in_this_method": false}, "notes_on_the_results": {"notes": ["The plasma frequency is 3.03 eV in the ab plane and 2.60 along c, with a root mean square of 2.89.", "The resistivity times λ is 17.9 × 10⁻¹⁶ Ω m² in the ab plane and 25.6 along c, with a harmonic mean of 19.9.", "The mean plasma frequency is 2.07 eV for the majority spin and 2.02 eV for the minority spin, which add in squares. In these sums the two spins have 0.40 and 0.39 states per eV and atom, with root-mean-square velocities of 3.03 and 2.99 × 10⁵ m/s. With one relaxation time, the current's spin polarisation is 2%, in favour of the majority spin.", "The remaining notes are on the crystal's structure and ground state.", "The magnetic order is undecided, since the lowest states are too close to rank with confidence. DFT often gives a metal weak moments that the real one lacks, so this one's may not be real."]}, "run_times": {"this_property": ["r²SCAN single point with band energies, 18 runs (20 atoms, 200 k-points, spin-polarised): from 81 s (bands at 42 k-points) to 3.8 min (bands at 660 k-points) on 16 vCPUs (AMD EPYC), summing to 49 min.", "BoltzTraP2, band interpolation and Boltzmann transport, 5 runs (20 atoms): from 5 s (30 bands, 42 irreducible k-points) to 29 s (32 bands, 1,512 irreducible k-points) on 4 vCPUs (AMD EPYC), summing to 58 s.", "BoltzTraP2, band interpolation and Boltzmann transport (20 atoms, 32 bands, 3,958 irreducible k-points): 77 s on 32 vCPUs (AMD EPYC).", "Together these used 14 vCPU-hours."]}}